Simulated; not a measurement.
{"layers_of": "AlF", "formula": "AlF", "series": "Only the coverage changes.", "face": "CoAl(110)", "about": "Part of a network of reactions for the thermal atomic layer deposition of CoAl on itself. The slab was cut from the crystal at rev-vdW-DF2's lattice (a = 2.839 Å), and is 6.2 Å thick, with its lowest 50% of atoms held and Al and Co outermost. It's the face that NiAl and RhAl have lowest in rev-vdW-DF2, and its surface energy is 5% above that of CoAl's own lowest, (210), at the middle of the film's range of chemical potentials. In rev-vdW-DF2's tests of this slab with Cl, CO and an adatom, a finer k-mesh than the energies' moved an energy of adsorption by up to 0.02 eV (0.8%), a wider cell (where the site was the same) by 0.006 eV (0.3%), and more held layers by 0.04 eV (1.9%), where the percentages are of those energies' mean size. The clean slab has no moment in rev-vdW-DF2, but r²SCAN+rVV10 has a magnetic state that is 41 meV an atom lower, which isn't used.", "method": "Plane-wave PAW DFT in our DFT code. rev-vdW-DF2 made the structures and vibrations, from starts that learned potentials proposed, and r²SCAN+rVV10, optB88-vdW and RPBE are single points on those structures. optB88-vdW is close kin to rev-vdW-DF2, so their agreement shows little. RPBE has no dispersion, so it binds large fragments too weakly, to the slab and to each other. A star marks what is adsorbed. Energies are electronic, with no zero-point energy unless they say so. PET-MAD ran with D3 dispersion. The slab is Al32Co32, with its lowest 32 atoms held, in a cell of 0.91 nm² by 22.5 Å, with a dipole correction. Its k-mesh is 2×2 shifted for structures and 3×3 shifted for energies, which are extrapolated from a Gaussian smearing of 0.2 eV. Each energy had a search for lower electronic states. rev-vdW-DF2's also tested for a magnet, and the other methods have spin only where it found one. Each layer is the lowest that was found with every copy whole and touching the slab, and with no atom of the slab over about 1.8 Å from its site. It has to repeat with the cell, so an order that doesn't fit is missed. Copies may not come within bonding distance, of about 1.25 single bonds, except by metal, Si or B atoms, or as bare P. Nothing here tests a layer against breaking up, or against a compound of the film.", "known_errors": ["Against 9 binding energies of H, O and small molecules on Ru, Rh and Ir, derived from measurements, the mean absolute error was 0.33 eV (29% of the mean size) in rev-vdW-DF2, 0.49 (43%) in r²SCAN+rVV10, 0.33 (29%) in optB88-vdW and 0.29 (25%) in RPBE. In rev-vdW-DF2, all of them were too strong. RPBE's error is mostly that of NH₃ and two alkanes, which it binds too weakly or not at all. In rev-vdW-DF2, 7 differences between them of over 0.2 eV (0.61 on average) were 25% off, and 100% had the right sign. So rev-vdW-DF2 missed our pass mark (0.2 eV and 25%, with differences under 50% off and 85% right in sign). Trends between faces are barely tested. No measured case had a halogen, a precursor or a large ligand, or was on Mo or a compound.", "Against the 7 densest layers seen in vacuum on Ru and Rh, the mean absolute error was 0.10 of a layer (17% of the mean size) in rev-vdW-DF2, 0.14 (23%) in r²SCAN+rVV10, 0.10 (17%) in optB88-vdW and 0.08 (14%) in RPBE. Ours end where one more molecule binds by under 30 kT, partly at assumed temperatures, and Cl's and Br's were 56% and 31% too dense in rev-vdW-DF2, though slow sticking may limit the measured ones. Against 2 measured falls of binding with coverage on Ru, the mean absolute error was 0.18 eV (41% of the mean size) in rev-vdW-DF2, 0.15 (34%) in r²SCAN+rVV10, 0.18 (40%) in optB88-vdW and 0.07 (16%) in RPBE. So rev-vdW-DF2 met our pass mark (20% in the layers, and 0.2 eV and 50% in the falls). No measured case was of a large ligand, or on Mo or a compound.", "For 42 random fragments and faces, a search twice as long from another seed differed by 0.010 eV a copy on average over 216 counts (4% of their mean change with coverage), and 0.24 at worst, where no atom of the slab had moved by over 0.8 Å. Where one had, it was 0.037 eV a copy on average over 69 counts (11% of their mean change with coverage), and 0.23 at worst.", "In 54 random cases with no spin in the narrower cells, VASP's r²SCAN+rVV10 gave the changes in a copy's mean energy with coverage within 0.011 eV of this program's on average (2.4% of their mean size), and 0.05 eV at worst."], "search": "At each count the learned potential PET-MAD began 64 to 96 relaxations, of ordered and random arrangements and of changes to the lowest. Another learned potential also ranked the lowest, with short anneals. DFT relaxed up to 4 of each count, and a lower one may exist.", "reaction": "AlF(g) → AlF*", "how_to_read": "A further copy's energy is the mean for those added since the row before. Structures have z from the clean slab's highest atom. Only the last listed copy vibrates, with everything else still, and it needn't be a typical one.", "clean_face_in_rev-vdW-DF2": {"sides_Å": [[9.83, 0.0], [-3.28, 9.27]], "repeats_of_its_smallest_cell": 8, "work_function_eV": 5.0, "highest_atoms_Å": "Al 4.92 6.95 -2.12; Al 0.00 6.95 -2.12; Al 3.28 4.64 -2.12; Al 6.56 2.32 -2.12; Al -1.64 4.64 -2.12; Al 1.64 2.32 -2.12; Al 1.64 9.27 -2.12; Al -3.28 9.27 -2.12; Co 5.74 4.64 -2.14; Co 0.82 4.64 -2.14; Co 4.10 2.32 -2.14; Co 4.10 9.27 -2.14; Co -0.82 2.32 -2.14; Co -0.82 9.27 -2.14; Co 2.46 6.95 -2.14; Co -2.46 6.95 -2.14; Al 6.56 5.80 0.00; Al 1.64 5.79 0.00; Al 4.92 3.48 0.00; Al 8.19 1.16 0.00; Al 0.00 3.48 0.00; Al 3.28 1.16 0.00; Al 3.28 8.11 0.00; Al -1.64 8.11 0.00; Co 4.10 5.80 -0.20; Co -0.82 5.80 -0.20; Co 2.46 3.48 -0.20; Co 5.74 1.16 -0.20; Co 7.37 3.48 -0.20; Co 0.82 1.16 -0.20; Co 0.82 8.11 -0.20; Co 5.73 8.11 -0.20"}, "layers": [{"copies": 1, "per_nm²": 1.1, "each_further_copy_eV": {"rev-vdW-DF2": -2.83, "r²SCAN+rVV10": -3.38, "optB88-vdW": -2.75, "RPBE": -2.55, "range": "0.83 eV, 29% of their mean size (0.63 eV without RPBE)", "signs": "agree"}, "in_rev-vdW-DF2": {"copies_by_their_bonds": {"Al to 2 Al and 2 Co": 1}, "bonds_to_the_slab_Å": {"Al–Al": "2.77", "Al–Co": "2.35"}, "mean_bader_charge_e": 0.74, "work_function_eV": 5.49, "largest_move_of_a_slab_atom_Å": 0.11, "the_last_copy's_wavenumbers_cm-1": "68 83 158 199 237 827", "structure_Å": "Al 3.28 4.63 1.74; F 3.28 4.63 3.40"}}, {"copies": 4, "per_nm²": 4.4, "each_further_copy_eV": {"rev-vdW-DF2": -2.93, "r²SCAN+rVV10": -3.56, "optB88-vdW": -2.85, "RPBE": -2.47, "range": "1.09 eV, 37% of their mean size (0.71 eV without RPBE)", "signs": "agree"}, "mean_of_all_copies_eV": {"rev-vdW-DF2": -2.91, "r²SCAN+rVV10": -3.51, "optB88-vdW": -2.83, "RPBE": -2.49}, "in_rev-vdW-DF2": {"copies_by_their_bonds": {"Al to 2 Al and 2 Co": 4}, "bonds_to_the_slab_Å": {"Al–Al": "2.67 to 3.02", "Al–Co": "2.37 to 2.39"}, "to_the_nearest_other_copy_Å": "1.86", "contacts_of_bonding_length_between_copies": {"Al–F": 4, "Al–Al": 2}, "mean_bader_charge_e": 0.75, "work_function_eV": 4.31, "moment_of_the_cell_μB": 1.29, "largest_move_of_a_slab_atom_Å": 0.33, "the_last_copy's_wavenumbers_cm-1": "126 228 255 332 364 471", "structure_Å": "Al 6.29 2.59 1.78; F 4.92 3.48 2.66; Al 1.37 2.59 1.78; F 0.00 3.47 2.67; Al 8.46 4.36 1.78; F 7.37 3.47 3.02; Al 3.54 4.37 1.78; F 2.46 3.48 3.02"}}, {"copies": 6, "per_nm²": 6.6, "each_further_copy_eV": {"rev-vdW-DF2": -3.02, "r²SCAN+rVV10": -3.67, "optB88-vdW": -2.93, "RPBE": -2.56, "range": "1.11 eV, 36% of their mean size (0.74 eV without RPBE)", "signs": "agree"}, "mean_of_all_copies_eV": {"rev-vdW-DF2": -2.94, "r²SCAN+rVV10": -3.57, "optB88-vdW": -2.86, "RPBE": -2.51}, "in_rev-vdW-DF2": {"copies_by_their_bonds": {"Al to 2 Al and 2 Co": 6}, "bonds_to_the_slab_Å": {"Al–Al": "2.67 to 3.11", "Al–Co": "2.28 to 2.49"}, "to_the_nearest_other_copy_Å": "1.84 to 3.12", "contacts_of_bonding_length_between_copies": {"Al–F": 5, "Al–Al": 4}, "mean_bader_charge_e": 0.76, "work_function_eV": 4.59, "largest_move_of_a_slab_atom_Å": 0.31, "the_last_copy's_wavenumbers_cm-1": "134 198 220 273 284 496", "structure_Å": "Al 6.27 2.57 1.91; F 4.92 3.59 2.66; Al 1.38 2.66 1.81; F 0.00 3.51 2.69; Al 8.44 4.36 1.80; F 7.38 3.48 3.07; Al 3.53 4.42 1.78; F 2.47 3.50 3.05; Al -0.05 -0.12 1.80; F -0.10 -0.09 3.47; Al 5.02 0.03 1.74; F 5.78 1.11 3.04"}}, {"copies": 8, "per_nm²": 8.8, "each_further_copy_eV": {"rev-vdW-DF2": -2.92, "r²SCAN+rVV10": -3.56, "optB88-vdW": -2.85, "RPBE": -2.5, "range": "1.06 eV, 36% of their mean size (0.71 eV without RPBE)", "signs": "agree"}, "mean_of_all_copies_eV": {"rev-vdW-DF2": -2.94, "r²SCAN+rVV10": -3.57, "optB88-vdW": -2.86, "RPBE": -2.51}, "in_rev-vdW-DF2": {"copies_by_their_bonds": {"Al to 2 Al and 2 Co": 6, "Al to 1 Al and 2 Co": 2}, "bonds_to_the_slab_Å": {"Al–Al": "2.59 to 3.12", "Al–Co": "2.37 to 2.55"}, "to_the_nearest_other_copy_Å": "1.83 to 1.86", "contacts_of_bonding_length_between_copies": {"Al–Al": 8, "Al–F": 8}, "mean_bader_charge_e": 0.65, "work_function_eV": 4.34, "largest_move_of_a_slab_atom_Å": 0.27, "the_last_copy_is_bonded": "Al to 2 Al and 2 Co", "the_last_copy's_wavenumbers_cm-1": "165 218 324 358 397 455", "structure_Å": "Al 7.01 1.87 1.93; F 5.79 1.04 3.12; Al 1.83 2.03 1.85; F 3.24 1.25 2.72; Al 0.32 6.72 1.95; F -0.79 5.76 3.12; Al 3.07 4.91 1.84; F 1.66 5.69 2.71; Al 5.20 6.73 1.88; F 4.12 5.80 3.10; Al -0.52 0.40 1.95; F 0.69 1.36 3.12; Al 7.95 4.92 1.88; F 6.58 5.81 2.73; Al 1.32 9.50 1.96; F 0.79 8.10 3.09"}}, {"copies": 9, "per_nm²": 9.9, "each_further_copy_eV": {"rev-vdW-DF2": -2.01, "r²SCAN+rVV10": -2.64, "optB88-vdW": -1.95, "RPBE": -1.63, "range": "1.01 eV, 49% of their mean size (0.69 eV without RPBE)", "signs": "agree"}, "mean_of_all_copies_eV": {"rev-vdW-DF2": -2.83, "r²SCAN+rVV10": -3.46, "optB88-vdW": -2.76, "RPBE": -2.41}, "in_rev-vdW-DF2": {"copies_by_their_bonds": {"Al to 2 Al and 2 Co": 5, "Al to 1 Al and 2 Co": 3, "Al to 2 Al and 1 Co": 1}, "bonds_to_the_slab_Å": {"Al–Al": "2.56 to 3.13", "Al–Co": "2.30 to 2.93"}, "to_the_nearest_other_copy_Å": "1.80 to 1.91", "contacts_of_bonding_length_between_copies": {"Al–F": 9, "Al–Al": 12}, "mean_bader_charge_e": 0.53, "work_function_eV": 4.73, "largest_move_of_a_slab_atom_Å": 0.34, "the_last_copy_is_bonded": "Al to 2 Al and 2 Co", "the_last_copy's_wavenumbers_cm-1": "123 167 233 277 332 495", "structure_Å": "Al -1.34 4.42 1.96; F 0.02 3.38 2.67; Al -2.76 9.36 2.01; F -1.80 8.02 2.75; Al 4.51 6.94 1.83; F 4.40 5.69 3.14; Al -0.36 7.12 1.97; F -0.73 5.76 3.12; Al 3.92 4.25 1.98; F 2.59 3.70 3.11; Al 6.16 2.61 1.98; F 7.28 3.74 3.10; Al 4.20 9.47 2.30; F 5.78 9.62 3.28; Al 1.55 2.71 1.93; F 1.58 1.28 3.02; Al 5.03 -0.24 1.86; F 4.06 -1.20 3.11"}}, {"copies": 10, "per_nm²": 11.0, "each_further_copy_eV": {"rev-vdW-DF2": -1.55, "r²SCAN+rVV10": -2.11, "optB88-vdW": -1.52, "RPBE": -0.98, "range": "1.13 eV, 73% of their mean size (0.59 eV without RPBE)", "signs": "agree"}, "mean_of_all_copies_eV": {"rev-vdW-DF2": -2.71, "r²SCAN+rVV10": -3.33, "optB88-vdW": -2.63, "RPBE": -2.27}, "in_rev-vdW-DF2": {"copies_by_their_bonds": {"Al to 2 Al and 2 Co": 5, "Al to 1 Al and 2 Co": 3, "Al to 2 Al": 1, "Al to 2 Al and 1 Co": 1}, "bonds_to_the_slab_Å": {"Al–Al": "2.62 to 3.13", "Al–Co": "2.34 to 2.74"}, "to_the_nearest_other_copy_Å": "1.80 to 2.65", "contacts_of_bonding_length_between_copies": {"Al–Al": 15, "Al–F": 9}, "mean_bader_charge_e": 0.59, "work_function_eV": 4.77, "largest_move_of_a_slab_atom_Å": 0.42, "the_last_copy_is_bonded": "Al to 1 Al and 2 Co", "the_last_copy's_wavenumbers_cm-1": "162 210 233 284 441 467", "structure_Å": "Al 1.81 9.15 1.84; F 3.19 8.34 2.80; Al 8.38 4.54 1.95; F 6.86 4.60 3.06; Al 1.27 2.48 1.95; F -0.19 3.42 2.73; Al 3.75 2.61 2.64; F 4.31 0.81 3.20; Al 4.75 7.68 2.10; F 5.82 8.83 3.14; Al 5.17 4.82 2.39; F 5.14 6.42 3.34; Al 2.64 4.96 2.01; F 1.49 6.13 2.78; Al -0.11 6.97 1.90; F -0.89 5.85 3.11; Al 6.50 2.32 1.78; F 7.13 1.82 3.27; Al 0.53 -0.09 1.91; F 1.90 -1.03 2.68"}}, {"copies": 11, "per_nm²": 12.1, "each_further_copy_eV": {"rev-vdW-DF2": -0.82, "r²SCAN+rVV10": -1.56, "optB88-vdW": -0.66, "RPBE": -0.32, "range": "1.24 eV, 148% of their mean size (0.90 eV without RPBE)", "signs": "agree"}, "mean_of_all_copies_eV": {"rev-vdW-DF2": -2.53, "r²SCAN+rVV10": -3.17, "optB88-vdW": -2.45, "RPBE": -2.09}, "in_rev-vdW-DF2": {"copies_by_their_bonds": {"Al to 2 Al and 2 Co": 6, "Al to 1 Al and 2 Co": 3, "Al to 2 Al and 1 Co": 2}, "bonds_to_the_slab_Å": {"Al–Al": "2.57 to 3.09", "Al–Co": "2.32 to 2.74"}, "to_the_nearest_other_copy_Å": "1.78 to 2.68", "contacts_of_bonding_length_between_copies": {"Al–Al": 23, "Al–F": 10}, "work_function_eV": 4.89, "largest_move_of_a_slab_atom_Å": 0.43, "the_last_copy_is_bonded": "Al to 2 Al and 2 Co", "the_last_copy's_wavenumbers_cm-1": "182 224 300 373 412 493", "structure_Å": "Al 2.32 -0.11 1.92; F 3.51 0.60 3.06; Al 0.75 6.71 2.18; F 1.90 5.45 2.85; Al 9.64 -0.04 1.88; F 8.52 1.04 2.84; Al 6.28 4.58 2.40; F 6.67 3.14 3.47; Al 1.75 9.32 2.09; F 1.81 7.85 3.14; Al 7.01 1.89 2.14; F 6.08 0.83 3.29; Al -2.09 6.73 2.39; F -0.49 6.79 3.51; Al 4.97 6.94 1.78; F 4.51 7.52 3.31; Al 1.42 2.54 1.83; F 2.62 3.06 3.03; Al -1.05 4.33 1.94; F 0.11 3.30 2.91; Al 3.20 4.54 1.93; F 4.59 4.52 3.14"}}, {"copies": 12, "per_nm²": 13.2, "each_further_copy_eV": {"rev-vdW-DF2": -0.48, "r²SCAN+rVV10": -1.17, "optB88-vdW": -0.3, "RPBE": 0.14, "range": "1.31 eV, 251% of their mean size (0.87 eV without RPBE)", "signs": "differ, but only by RPBE's"}, "mean_of_all_copies_eV": {"rev-vdW-DF2": -2.36, "r²SCAN+rVV10": -3.0, "optB88-vdW": -2.28, "RPBE": -1.9}, "in_rev-vdW-DF2": {"copies_by_their_bonds": {"Al to 2 Al and 1 Co": 8, "Al to 2 Al and 2 Co": 4}, "bonds_to_the_slab_Å": {"Al–Al": "2.69 to 3.02", "Al–Co": "2.33 to 2.51"}, "to_the_nearest_other_copy_Å": "1.81 to 1.91", "contacts_of_bonding_length_between_copies": {"Al–Al": 24, "Al–F": 12}, "work_function_eV": 4.57, "largest_move_of_a_slab_atom_Å": 0.27, "the_last_copy_is_bonded": "Al to 2 Al and 1 Co", "the_last_copy's_wavenumbers_cm-1": "209 209 270 297 364 514", "structure_Å": "Al 7.02 7.20 2.02; F 6.00 7.92 3.37; Al 3.74 2.57 2.02; F 2.72 3.29 3.37; Al 8.15 -0.55 2.14; F 8.41 1.00 3.05; Al 1.49 9.38 1.94; F 0.97 8.01 3.16; Al -0.15 7.06 1.93; F -0.67 5.69 3.16; Al 1.60 4.08 2.14; F 1.85 5.64 3.04; Al 8.04 4.74 1.93; F 7.53 3.37 3.16; Al 6.40 2.43 1.93; F 5.88 1.06 3.16; Al 3.23 6.40 2.14; F 3.49 7.96 3.04; Al 5.38 4.89 2.02; F 4.36 5.61 3.37; Al -0.04 1.77 2.14; F 0.22 3.32 3.04; Al -1.17 9.52 2.02; F -2.19 10.24 3.37"}}, {"copies": 14, "per_nm²": 15.4, "mean_of_all_copies_eV": {"rev-vdW-DF2": -1.95, "r²SCAN+rVV10": -2.53, "optB88-vdW": -1.89, "RPBE": -1.47}, "in_rev-vdW-DF2": {"copies_by_their_bonds": {"Al to 2 Al and 2 Co": 4, "Al to 1 Al and 2 Co": 4, "Al to 1 Co": 2, "Al to 1 Al and 1 Co": 2, "Al to 2 Al and 3 Co": 2}, "bonds_to_the_slab_Å": {"Al–Al": "2.40 to 3.12", "Al–Co": "2.23 to 2.83"}, "to_the_nearest_other_copy_Å": "1.77 to 1.87", "contacts_of_bonding_length_between_copies": {"Al–Al": 30, "Al–F": 14}, "work_function_eV": 4.67, "largest_move_of_a_slab_atom_Å": 1.68, "the_last_copy_is_bonded": "Al to 1 Al and 2 Co", "the_last_copy's_wavenumbers_cm-1": "168 243 358 369 413 458", "structure_Å": "Al -0.80 9.00 1.63; F -0.64 8.11 3.15; Al 8.19 5.04 2.32; F 8.35 3.55 3.49; Al 0.84 4.36 1.63; F 1.00 3.47 3.15; Al 3.51 6.61 3.44; F 1.73 6.96 3.58; Al 5.02 0.04 1.69; F 4.69 0.25 3.61; Al 3.39 4.68 1.69; F 3.05 4.88 3.61; Al 6.55 9.68 2.32; F 6.71 8.18 3.49; Al 6.13 6.62 2.88; F 5.05 6.37 4.41; Al 4.25 8.80 1.99; F 3.76 8.38 3.80; Al 2.08 2.20 2.30; F 1.17 1.13 3.55; Al 7.77 1.99 2.88; F 6.69 1.73 4.41; Al 5.15 1.98 3.44; F 3.37 2.33 3.58; Al 5.89 4.17 1.99; F 5.40 3.75 3.79; Al 0.43 6.83 2.30; F -0.47 5.76 3.56"}}], "denser_layers": "With 15 copies PET-MAD's relaxations left no such layer: a copy broke up (31 starts); a copy rose out of contact with the slab (1 start). DFT didn't try that count. So the last row is where the search ended, and a real layer may saturate before or after it.", "unevenness": "In rev-vdW-DF2 these counts lie above patches of a thinner and a denser layer: 4 (0.15 eV a cell). Either the copies gather into islands, or the denser layer rebuilds the face, or the cell or the search missed a lower arrangement.", "whether_the_methods_agree_on_further_copies": {"margin_eV": 0.05, "on_each_member's_sign": {"agree": 7, "disagree": 1}, "on_each_pair's_order": {"agree": 24, "disagree": 1, "too_close_to_tell": 3}}, "doubts": ["Some of these results are doubtful; see the notes after them."], "notes_on_the_results": {"doubts": ["The layer of 4 has a moment, but r²SCAN+rVV10 would make the whole slab a magnet. So that method ran without spin, and its energy includes rev-vdW-DF2's change with spin, of -0.01 eV.", "The layer of 4 had the program's warning on its electronic state: unconfirmed state.", "With 14 in the cell, atoms of the slab move by up to 1.7 Å, which the listed structures don't show. So those energies include a lifting of atoms or a rebuilding of the face, which wasn't searched for itself. They can lie several eV a cell above the lowest, so no further copy's energy is listed between such a row and the next."]}, "run_times": ["a search for a fragment's layers with the learned potential PET-MAD (96 atoms): 2,840 s on 16 vCPUs (AMD EPYC).", "anneals by molecular dynamics, and relaxations with a learned potential, and not DFT, 9 runs (66 to 92 atoms): 93 to 151 s each on one shared H100.", "relaxations with a learned potential, and not DFT, 9 runs (66 to 92 atoms): 1 to 2 s each on one shared H100.", "rev-vdW-DF2 relaxation of a slab in our DFT code, 33 runs (64 to 92 atoms): 17 to 92 s each on 16 vCPUs (AMD EPYC).", "rev-vdW-DF2 single point on a slab in our DFT code, with a search for lower electronic states, 12 runs (64 to 92 atoms): 11 to 1,209 s each on 16 vCPUs (AMD EPYC).", "r²SCAN+rVV10 single point on a slab in our DFT code, with a search for lower electronic states, 10 runs (64 to 92 atoms): 62 to 180 s each on 16 vCPUs (AMD EPYC).", "optB88-vdW single point on a slab in our DFT code, with a search for lower electronic states, 10 runs (64 to 92 atoms): 23 to 406 s each on 16 vCPUs (AMD EPYC).", "RPBE single point on a slab in our DFT code, with a search for lower electronic states, 10 runs (64 to 92 atoms): 15 to 313 s each on 16 vCPUs (AMD EPYC).", "rev-vdW-DF2 force constants of an adsorbate by finite differences in our DFT code, 9 runs (66 to 92 atoms): 146 to 183 s each on 16 vCPUs (AMD EPYC)."]}